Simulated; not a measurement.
{"formula": "C12H12NaO12Yb", "space_group": "C222_1", "property": "effective masses", "method": {"name": "r²SCAN+rVV10 without spin–orbit coupling or phonons, as the bare bands' conductivity masses, averaged over each edge's carriers at 300 K", "program": "The DFT code and BoltzTraP2 26.3.1"}, "notes": ["The layers lie in the ac plane.", "A carrier's mass is the harmonic mean over directions.", "The distance to the next band is the least at one k-point, among the states within 0.1 eV of the edge.", "A density-of-states mass is that of one band with both spins which would hold as many carriers.", "Spin–orbit coupling on its heavy atoms can change the masses markedly.", "The moments are held in their order, which a real crystal may have lost at 300 K. Another order, even of nearly the same energy, can halve or double a heavy mass.", "Values are capped at 50 mₑ. A heavier mass is only rough, and the interpolation's noise can make it far too light.", "Coordinates of k are in the reciprocal axes of the conventional cell.", "The remaining notes are on the crystal's structure and ground state.", "r²SCAN binds trivalent Yb too weakly, by about 0.6 eV for each Yb atom beyond its usual error, and divalent YbCl₂ by 0.4, in our tests against measurement. It also puts Yb's filled 4f levels too high, which narrows the gap of a compound of divalent Yb or closes it.", "Beside the open 4f shell of trivalent Ce, Eu or Yb, the gap in r²SCAN+rVV10 usually opens at the 4f levels, and was 4 to 8 times too narrow in our tests on five oxides.", "r²SCAN+rVV10 can choose the wrong magnetic order, or give one to a crystal that really has none."], "caution": "Some of these results are doubtful; see the notes after them.", "values": {"electron_mass_mₑ": "over 50", "electron_masses_by_direction_mₑ": {"along a": "over 50", "along c": "over 50", "along b": "over 50"}, "electron_mass_within_layers_mₑ": "over 50", "electron_density_of_states_mass_mₑ": 20, "effective_density_of_conduction_states_at_300_K_per_cm3": 2.2e+21, "conduction_bottom_at": "zone-boundary point k = (0, 1, 0)", "distance_to_the_next_conduction_band_of_its_spin_eV": 0.0, "distance_to_the_conduction_bottom_of_the_other_spin_eV": 2.43, "hole_mass_mₑ": 3.0, "hole_masses_by_direction_mₑ": {"along c": 1.0, "along a": "over 50", "along b": "over 50"}, "hole_mass_within_layers_mₑ": 2.0, "hole_density_of_states_mass_mₑ": 5.6, "effective_density_of_valence_states_at_300_K_per_cm3": 3.3e+20, "valence_top_at": "zone-boundary point k = (0, 1, 0)", "distance_to_the_next_valence_band_of_its_spin_eV": 0.25, "distance_to_the_valence_top_of_the_other_spin_eV": 0.0}, "structure": {"cell": {"a": 6.755, "b": 30.194, "c": 7.349}, "sites": [["Na", "4b", 0, 0.1427, 0.25], ["Yb", "4b", 0, 0.6958, 0.25], ["H", "8c", 0.1218, 0.1038, 0.5969], ["H", "8c", 0.1071, 0.0984, 0.9133], ["H", "8c", 0.1089, 0.3498, 0.3881], ["H", "8c", 0.1834, 0.0523, 0.2367], ["H", "8c", 0.1836, 0.03, 0.7672], ["H", "8c", 0.2238, 0.292, 0.2306], ["C", "4b", 0, 0.4156, 0.25], ["C", "4b", 0, 0.465, 0.25], ["C", "4b", 0, 0.557, 0.25], ["C", "4b", 0, 0.6059, 0.25], ["C", "8c", 0.0913, 0.2868, 0.3133], ["C", "8c", 0.1102, 0.2432, 0.4138], ["C", "8c", 0.1792, 0.466, 0.7423], ["C", "8c", 0.1786, 0.4882, 0.2593], ["O", "8c", 0.0121, 0.1007, 0.5131], ["O", "8c", 0.046, 0.2418, 0.573], ["O", "8c", 0.0743, 0.3206, 0.4465], ["O", "8c", 0.1595, 0.3952, 0.2864], ["O", "8c", 0.1619, 0.3727, 0.7501], ["O", "8c", 0.1861, 0.2106, 0.3312]], "relaxed_in": "r²SCAN+rVV10", "starting_structure": "a measured one from the Crystallography Open Database"}, "ground_state": {"method": "r²SCAN+rVV10", "program": "dft", "energy_above_hull_meV_per_atom": 131, "magnetic_order": "ferromagnetic", "kind_of_order_is_decided_in_this_method": false}, "notes_on_the_results": {"notes": ["Electrons, whose edge lies at the zone-boundary point k = (0, 1, 0): 520 mₑ along a, 910 along c and over 100000 along b, with a harmonic mean of 990. Within the layers the mass runs from 520 mₑ along a to 910 along c, with a harmonic mean of 660. Their density-of-states mass, that of one band with both spins which would hold as many carriers as all their valleys do, is 19.6 mₑ. At the edge's own wavevector, the next band of its spin lies 0.02 eV higher. Among the states within 0.1 eV of the edge, that vertical distance falls to zero. The other spin's edge lies about 2.43 eV higher.", "Holes, whose edge lies at the zone-boundary point k = (0, 1, 0): 1.02 mₑ along c, 120 along a and over 73000 along b, with a harmonic mean of 3.03. Within the layers the mass runs from 1.02 mₑ along c to 120 along a, with a harmonic mean of 2.02, or 1.99 with the heavier counted as 50. Their density-of-states mass, that of one band with both spins which would hold as many carriers as all their valleys do, is 5.57 mₑ. At the edge's own wavevector, the next band of its spin lies 0.32 eV lower. Among the states within 0.1 eV of the edge, that vertical distance falls to about 0.25 eV. The other spin's edge lies at about the same level.", "HSE06 puts the conduction bottom at Γ, so the electrons' masses may differ from these.", "HSE06 puts the valence top at Γ, so the holes' masses may differ from these.", "The gap of these bands, 0.60 eV, is well under HSE06's, 3.56, so their edges may be other states than the real ones, or have other shapes.", "The remaining notes are on the crystal's structure and ground state.", "The magnetic order is undecided, since the lowest states are too close to rank with confidence."], "on_the_method": {"known_error": "We have no test on magnets or on bands as narrow as its electrons' and holes', whose masses depend strongly on the functional, and whose real carriers often hop as small polarons."}}, "run_times": {"this_property": ["r²SCAN+rVV10 single point with band energies, 8 runs (76 atoms, 60 k-points, spin-polarised): from 69 s (bands at 2 k-points) to 6.1 min (bands at 160 k-points) on 16 vCPUs (AMD EPYC), summing to 31 min.", "BoltzTraP2, band interpolation and Boltzmann transport (76 atoms, 9 bands, 261 irreducible k-points): 4 s on 4 vCPUs (AMD EPYC).", "Together these used 8.3 vCPU-hours."]}}